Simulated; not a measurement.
{"formula": "C4H7ONICl", "space_group": "P-1", "property": "Bader charges", "method": {"name": "r²SCAN+rVV10, with Bader's analysis of the density", "program": "our DFT code", "known_error": "In our tests on over 100 crystals, our DFT code's and VASP's mean charges of an element differed by 0.01 e in the median, and by about 0.3 e at most, in perchlorates, where our DFT code's match a calculation with all the electrons."}, "notes": ["Sites are numbered by element in the order of the structure's list, and are given only where an element's atoms differ by 0.05 e or more.", "A Bader charge is not an oxidation state: in a salt it's usually smaller, and in an alloy it also counts how the atoms share the space.", "Our own script averages the atoms' charges, and gives any maximum of the density on a bond between two like atoms of a non-metal or metalloid to those atoms.", "The values leave out spin–orbit coupling.", "The remaining notes are on the crystal's structure and ground state.", "In a crystal of molecules, the gap in r²SCAN+rVV10 was typically 35 to 45% narrower than by G₀W₀ in our tests."], "values": {"mean_charges_e": {"C": 0.52, "H": 0.07, "O": -1.19, "N": -1.29, "I": 0.4, "Cl": -0.49}, "charges_of_unlike_sites_e": {"C1": 0.34, "C2": -0.06, "C3": 1.43, "C4": 0.35, "H1": 0.08, "H2": 0.08, "H3": 0.07, "H4": 0.1, "H5": 0.06, "H6": 0.07, "H7": 0.04}, "mean_basin_volumes_Å3": {"C": 7.8, "H": 6.1, "O": 16.0, "N": 11.2, "I": 39.2, "Cl": 32.0}}, "structure": {"cell": {"a": 5.574, "b": 6.957, "c": 10.016, "alpha": 94.8, "beta": 105.97, "gamma": 107.57}, "sites": [["C", "2i", 0.0259, 0.31, 0.0358], ["C", "2i", 0.0601, 0.2942, 0.6616], ["C", "2i", 0.1023, 0.256, 0.8094], ["C", "2i", 0.1254, 0.5029, 0.1467], ["H", "2i", 0.1482, 0.7268, 0.3904], ["H", "2i", 0.1064, 0.4589, 0.2456], ["H", "2i", 0.1184, 0.1887, 0.6019], ["H", "2i", 0.1517, 0.2173, 0.0645], ["H", "2i", 0.1771, 0.7812, 0.9713], ["H", "2i", 0.1781, 0.4509, 0.6601], ["H", "2i", 0.3357, 0.5851, 0.1626], ["O", "2i", 0.2105, 0.129, 0.8557], ["N", "2i", 0.0238, 0.3609, 0.8971], ["I", "2i", 0.3921, 0.942, 0.7298], ["Cl", "2i", 0.4065, 0.2491, 0.3955]], "relaxed_in": "r²SCAN+rVV10", "starting_structure": "a measured one from the Crystallography Open Database"}, "ground_state": {"method": "r²SCAN+rVV10", "program": "our DFT code", "energy_above_hull_meV_per_atom": 228, "magnetic_order": "none"}, "run_times": {"this_property": ["Our DFT code, r²SCAN+rVV10 single point with Bader charges (30 atoms, 126 k-points): 24 s on 16 vCPUs (Intel Xeon)."]}}